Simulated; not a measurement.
{"formula": "Tl2Ra2Ca2Cu3O10", "space_group": "Imm2", "property": "relaxed structure and formation energy", "method": {"name": "r²SCAN", "program": "dft", "known_error": "On oxides and halides in our tests, it missed measured formation enthalpies by 0.07 eV per atom and volumes by 1% on average."}, "notes": ["A learned potential took the relaxation's first steps, and DFT finished it. No distortion of lower symmetry was looked for, except any that an order of spins or orbitals brings, so the crystal may be unstable against one.", "The values with spin–orbit coupling rest on a further run, with no atom moved and the spins started along c. All the others leave it out.", "The hull is built from a list of measured and predicted phases of these elements, in the same method. Most of those were relaxed by a learned potential and then loosely by DFT, which in a few left the potential's cell as it was.", "In our tests the cohesive energies of 22 transition metals missed by 0.4 eV per atom on average, and a compound carries its elements' errors in proportion.", "Without spin–orbit coupling, which lowers free atoms of Tl, Pb, Bi and Po, the cohesive energy is too high.", "The states at the Fermi level are averaged over about 0.1 eV.", "A label such as Cu1 counts that element's sites, in the structure's order.", "Our list of phases has no other structure of this formula, so none was compared.", "Nearly all the compounds of Ra from which the hull is built are copies of like elements' compounds, so a missing competing phase is likelier than usual.", "r²SCAN binds monovalent Cu in oxides too weakly against divalent Cu and the metal, by about 0.1 eV for each Cu atom in our test against measurement. So it makes Cu₂O unstable against CuO and Cu, though the real one is stable.", "Radium has no stable isotope, so this crystal is radioactive.", "Without a U, r²SCAN can turn an insulating oxide or halide with moments into a metal.", "r²SCAN can give a metal moments that are too large, or that the real one lacks, and can choose the wrong order."], "caution": "Some of these results are doubtful; see the notes after them.", "values": {"formation_energy_eV_per_atom": -1.722, "energy_above_hull_meV_per_atom": 12, "cohesive_energy_eV_per_atom": 4.42, "band_gap_eV": 0.0, "states_at_fermi_level_per_eV_per_atom": 0.1, "unenhanced_sommerfeld_coefficient_mJ_per_K2_per_mol_of_atoms": 0.24, "density_g_per_cm3": 7.74, "volume_Å3_per_atom": 14.58, "magnetic_order": "antiferromagnetic", "kind_of_order_is_decided_in_this_method": true, "net_moment_μB_per_formula_unit": 0.0, "formation_energy_with_spin_orbit_eV_per_atom": -1.715, "band_gap_with_spin_orbit_eV": 0.0, "states_at_fermi_level_with_spin_orbit_per_eV_per_atom": 0.1, "dimensions_of_bonding": 3, "is_polar": true, "nearest_neighbours_Å": {"Cu–O": 1.93, "Tl–O": 2.01, "Ca–O": 2.46, "Ra–O": 2.83}, "neighbours": {"Tl": "4 O (1 at 2.01, 1 at 2.07 and 2 at 2.48 Å, the nearest two 167° apart) [TlO₄, with angles of 91, 97, 102 and 167°]", "Ra": "9 O (4 at 2.83, 4 at 2.89 and 1 at 3.23 Å)", "Ca": "8 O (4 at 2.46, 2 at 2.50 and 2 at 2.51 Å) [CaO₈ cube]", "Cu1 and Cu2": "4 O at 1.93 Å [CuO₄ square]", "O1 and O2": "2 Cu at 1.93 Å (180° apart) and 4 Ca at 2.50 to 2.51 Å", "O3 and O6": "2 Cu at 1.93 Å (177° apart), 2 Ca at 2.46 Å and 2 Ra at 2.83 Å", "O4": "1 Tl at 2.01 Å and 4 Ra at 2.89 Å", "O5": "3 Tl (1 at 2.07 and 2 at 2.48 Å) and 1 Ra at 3.23 Å"}, "shortest_distances_of_other_pairs_Å": {"Cu–Cu": 3.07, "Ca–Cu": 3.1, "Ca–Ca": 3.2, "Ra–Cu": 3.46, "Tl–Tl": 3.56, "Ra–Ca": 3.59, "Ra–Ra": 3.85, "Tl–Ra": 4.0}, "lowest_mixture_of_other_formulas": [{"formula": "Tl2Ra2O5", "space_group": "Pnma", "share_of_atoms": 0.474, "formation_energy_eV_per_atom": -1.696, "structure_is_by_analogy": true}, {"formula": "CaCu3O4", "space_group": "Pm-3n", "share_of_atoms": 0.337, "formation_energy_eV_per_atom": -1.402, "structure_is_from": "the Materials Project"}, {"formula": "Ca2CuO3", "space_group": "Immm", "share_of_atoms": 0.19, "formation_energy_eV_per_atom": -2.418, "structure_is_from": "the Materials Project"}], "energy_above_that_mixture_meV_per_atom": 12}, "structure": {"cell": {"a": 3.854, "b": 37.157, "c": 3.868}, "sites": [["Tl", "4d", 0, 0.2193, 0], ["Ra", "4d", 0, 0.3604, 0.017], ["Ca", "4d", 0, 0.457, 0.0168], ["Cu", "2a", 0, 0, 0.0168], ["Cu", "4d", 0, 0.0826, 0.0169], ["O", "2a", 0, 0, 0.5168], ["O", "2b", 0, 0.5, 0.5168], ["O", "4d", 0, 0.0839, 0.5169], ["O", "4d", 0, 0.1651, 0.018], ["O", "4d", 0, 0.274, 0.1003], ["O", "4d", 0, 0.4161, 0.5168]], "relaxed_in": "r²SCAN", "before_relaxation": {"source": "a guess, made by putting other elements into another crystal's structure, with its cell estimated from like compounds, by learned potentials and a fit to DFT's volumes", "space_group": "Imm2", "cell": {"a": 3.85, "b": 36.754, "c": 3.862}, "sites": [["Tl", "4d", 0, 0.2188, 0], ["Ra", "4d", 0, 0.359, 0.0437], ["Ca", "4d", 0, 0.4568, 0.0425], ["Cu", "2a", 0, 0, 0.0426], ["Cu", "4d", 0, 0.0833, 0.0431], ["O", "2a", 0, 0, 0.5424], ["O", "2b", 0, 0.5, 0.5424], ["O", "4d", 0, 0.0859, 0.5433], ["O", "4d", 0, 0.1619, 0.0531], ["O", "4d", 0, 0.276, 0.1395], ["O", "4d", 0, 0.4142, 0.5424]]}}, "notes_on_the_results": {"notes": ["Two compounds that might be among its lowest competing phases, Tl₇Ra₈Ca₈Cu₁₂O₃₉ (structure by analogy, space group I4/mmm, with 74 atoms in its primitive cell) and Tl₅Ra₆Ca₆Cu₉O₂₉ (structure by analogy, space group P4/mmm, with 55 atoms in its primitive cell), went uncalculated, so the energy above the hull may be too low.", "Through its 4 O, Tl shares edges with 2 Ra, and corners with 6 Tl (Tl–O–Tl 102°) and 3 Ra. Through its 9 O, Ra shares faces with 4 Ra and 1 Ca, edges with 2 Tl and 4 Cu, and corners with 3 Tl, 4 Ra and 4 Ca. Through its 8 O, Ca shares faces with 1 Ra and 1 Ca, edges with 4 Ca and 8 Cu, and corners with 4 Ra and 4 Ca. Through its 4 O, Cu1 shares edges with 8 Ca, and corners with 4 Cu (Cu–O–Cu 180°). Through its 4 O, Cu2 shares edges with 4 Ra and 4 Ca, and corners with 4 Cu (Cu–O–Cu 177°).", "The formation energy is relative to hcp Tl, bcc Ra, fcc Ca, fcc Cu and O₂ molecules.", "The relaxed crystal is itself among the listed phases, one built by analogy with a form of Tl₂Ba₂Ca₂Cu₃O₁₀.", "It has no gap, as the valence and conduction bands overlap, by at least 0.34 eV.", "With spin–orbit coupling it has no gap, as the valence and conduction bands overlap by at least 0.26 eV. Without it there is none, as they overlap by at least 0.34 eV. The two overlaps come from different k-points, so a change in them needn't all be the coupling's."]}, "run_times": {"relaxation_and_ground_state": ["The learned potential PET-MAD, first guess at the structure, which DFT may not use (19 atoms): 9 s on 4 vCPUs (AMD EPYC).", "r²SCAN single point, 6 runs (19 atoms): from 75 s (81 k-points, light settings) to 11 min (49 k-points, spin-polarised) on 4 vCPUs (Intel Xeon), summing to 22 min.", "r²SCAN single point, 15 runs: from 32 s (19 atoms, 240 k-points, light settings) to 11 min (38 atoms, 168 k-points, spin-polarised) on 16 vCPUs, summing to 47 min.", "r²SCAN single point (38 atoms, 168 k-points, spin-polarised): 18 min on 32 vCPUs (Intel Xeon).", "r²SCAN relaxation, 6 runs: from 5.8 min (19 atoms, 320 k-points, 9 steps) to 58 min (38 atoms, 168 k-points, spin-polarised, 9 steps) on 16 vCPUs, summing to 1.8 h.", "r²SCAN relaxation (38 atoms, 168 k-points, spin-polarised, 9 steps): 2.0 h on 32 vCPUs (Intel Xeon).", "r²SCAN single point, with its SCF unconverged (19 atoms, 81 k-points, spin-polarised, light settings): 12 min on 4 vCPUs (Intel Xeon).", "r²SCAN single point with band energies, 3 runs (38 atoms, 168 k-points, spin-polarised): from 12 min (bands at 202 k-points) to 27 min (bands at 17 k-points) on 16 vCPUs, summing to 60 min.", "r²SCAN single point with density of states (38 atoms, 72 k-points, 576-point k-mesh for the density of states, spin-polarised): 17 min on 16 vCPUs (Intel Xeon).", "r²SCAN+SOC single point with density of states (38 atoms, 72 k-points, 576-point k-mesh for the density of states): 1.7 h on 16 vCPUs (Intel Xeon).", "r²SCAN+SOC single point with band energies (38 atoms, 72 k-points, bands at 11 k-points): 62 min on 16 vCPUs (Intel Xeon).", "Together these used 183 vCPU-hours."]}}